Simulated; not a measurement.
{"formula": "LaScTe2", "space_group": "R3m", "property": "electric field gradients and quadrupole couplings", "method": {"name": "r²SCAN+rVV10", "program": "dft", "known_error": "These runs use the DFT code's usual PAW data, as the ground state did."}, "notes": ["The gradients are for atoms at rest. Vzz is the tensor's principal value of largest size. A coupling is the size of eQVzz/h, for the isotope's tabulated quadrupole moment Q (Stone, IAEA, INDC(NDS)-0833, 2021). A site's number counts its element's sites in the structure's order.", "Spin–orbit coupling is left out, which can move the gradients at and beside Te. In our tests it moved some heavy elements' by next to nothing, and Bi's in Bi₂Se₃ by over half.", "The gradients are those of the magnetic state, whose order, uneven filling of the orbitals or slight distortion can give a site a gradient or an asymmetry that the structure's symmetry forbids. Where it makes a site's atoms differ, the largest is given. An NQR line leaves out the hyperfine field of that order, which would split it."], "caution": "Some of these results are doubtful; see the notes after them.", "values": {"sites": {"La": {"Vzz_1e21_V_per_m2": -2.12, "asymmetry": 0.0, "isotope": "139La", "quadrupole_coupling_size_MHz": 10.6, "highest_NQR_line_MHz": 2.26}, "Sc": {"Vzz_1e21_V_per_m2": -1.01, "asymmetry": 0.0, "Vzz_axis": "along c", "isotope": "45Sc", "quadrupole_coupling_size_MHz": 5.35, "highest_NQR_line_MHz": 1.15}, "Te1": {"Vzz_1e21_V_per_m2": 0.48, "asymmetry": 0.0}, "Te2": {"Vzz_1e21_V_per_m2": 0.31, "asymmetry": 0.0}}}, "structure": {"cell": {"a": 4.231, "c": 22.678}, "sites": [["La", "3a", 0, 0, 0], ["Sc", "3a", 0, 0, 0.1733], ["Te", "3a", 0, 0, 0.5751], ["Te", "3a", 0, 0, 0.7633]], "relaxed_in": "r²SCAN+rVV10", "starting_structure": "a calculated one from the Alexandria database"}, "ground_state": {"method": "r²SCAN+rVV10", "program": "dft", "energy_above_hull_meV_per_atom": 38, "magnetic_order": "antiferromagnetic", "kind_of_order_is_decided_in_this_method": false}, "notes_on_the_results": {"notes": ["At La, Te1 and Te2, a coarser mesh of k-points may change the gradient by up to a quarter, or by 0.04 × 10²¹ V/m² where it is small.", "The remaining notes are on the crystal's structure and ground state.", "The magnetic order is undecided, since the lowest states are too close to rank with confidence. Only some starts reach its moments, and DFT often gives such a metal moments that the real one lacks, so this one's may not be real."]}, "run_times": {"this_property": ["r²SCAN+rVV10 single point with electric field gradients (8 atoms, 2,000 k-points, spin-polarised): 71 s on 16 vCPUs (AMD EPYC).", "r²SCAN+rVV10 single point with electric field gradients on a coarser k-mesh as a check (8 atoms, 1,024 k-points, spin-polarised): 3.9 min on 4 vCPUs (Intel Xeon).", "Together these used 35 vCPU-minutes."]}}